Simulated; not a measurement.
{"formula": "SrIn2P2", "space_group": "P6_3/mmc", "property": "dielectric response", "method": {"name": "r²SCAN perturbation theory for the field, and r²SCAN+rVV10 finite displacements for the vibrations, at 0 K", "program": "dft", "known_error": "In our tests against measurements, in r²SCAN, electronic permittivities of main-group and closed-shell compounds were typically 4% too high (65 crystals), and static ones under 20 were 4% off (85, mostly measured at room temperature)."}, "notes": ["In our tests on crystals that have gaps under 1.5 eV and no Pb or Bi, the electronic permittivity was up to 40% off.", "The indices and the reflectance, at normal incidence, hold well below the gap and above the vibrations, and the polarisability is by Clausius and Mossotti's relation. A single permittivity is a mean over directions, and the single index and the reflectance follow from the mean electronic permittivity. The principal indices are listed lowest first, and the birefringence is their spread.", "Tensors have x along a and y in the plane of a and b, and a Born tensor is that of the atom at its site's listed position, with a row for each direction of the field.", "The listed frequencies are harmonic, at Γ and transverse, with each degenerate set given once. Stability away from Γ wasn't calculated."], "caution": "Some of these results are doubtful; see the notes after them.", "structure": {"cell": {"a": 4.106, "c": 17.854}, "sites": [["Sr", "2a", 0, 0, 0], ["In", "4f", "1/3", "2/3", 0.1722], ["P", "4f", "1/3", "2/3", 0.6087]], "relaxed_in": "r²SCAN+rVV10", "starting_structure": "a measured one from the Crystallography Open Database"}, "values": {"static_permittivity": 15.7, "electronic_permittivity": 9.97, "ionic_permittivity": 5.75, "refractive_index": 3.16, "principal_refractive_indices": [3.116, 3.116, 3.237], "birefringence": 0.121, "reflectance_below_the_gap": 0.269, "electronic_polarisability_Å3_per_formula_unit": 23.3, "static_permittivity_tensor": [[14.6, 0, 0], [0, 14.6, 0], [0, 0, 17.9]], "electronic_permittivity_tensor": [[9.71, 0, 0], [0, 9.71, 0], [0, 0, 10.5]], "born_charges_e": [{"site": "Sr", "mean": 2.68, "tensor": [[2.15, 0, 0], [0, 2.15, 0], [0, 0, 3.75]]}, {"site": "In", "mean": 1.99, "tensor": [[2.28, 0, 0], [0, 2.28, 0], [0, 0, 1.4]]}, {"site": "P", "mean": -3.33, "tensor": [[-3.36, 0, 0], [0, -3.36, 0], [0, 0, -3.28]]}], "infrared_active_frequencies_cm-1": [103, 154, 226, 262], "permittivity_that_each_adds": [0.09, 0.54, 1.94, 3.18], "other_optical_frequencies_cm-1": [36, 56, 63, 78, 101, 102, 166, 194, 261, 265, 266, 278, 282, 288], "highest_polar_longitudinal_frequency_cm-1": 320}, "ground_state": {"method": "r²SCAN+rVV10", "program": "dft", "energy_above_hull_meV_per_atom": 0, "magnetic_order": "none"}, "notes_on_the_results": {"notes": ["The least direct gap is only 0.79 eV in r²SCAN, whose gaps are usually too narrow, so the electronic permittivity and the figures that follow from it may be too large. In our tests r²SCAN's ε∞ was 7% above measurement in GaAs, but 29% in Cu₂O, whose band edge has d states.", "Of the 5.75 that the ions add to the mean permittivity, 3.18 comes from the vibration at 262 cm⁻¹ (kinetic energy 84% P and 13% In), 1.94 from that at 226 cm⁻¹ (83% P and 15% In) and 0.54 from that at 154 cm⁻¹ (75% Sr and 25% In). The polar vibrations' mean frequency, weighted by what each adds and taken over inverse squares, is 230 cm⁻¹. That leaves out those under 154 cm⁻¹, which together add only 0.09.", "The lowest optical vibration's kinetic energy is 61% In, 25% Sr and 14% P, and the highest one's 78% P and 14% In.", "The structure's symmetry forbids piezoelectricity.", "The remaining notes are on the crystal's structure and ground state.", "Learned potentials relaxed some other structures of this formula and put them higher, and DFT didn't calculate them, so one may still be lower.", "At its size, the gap in r²SCAN+rVV10 is typically 20 to 40% too narrow, by our tests, and can be under half the real one."]}, "run_times": {"this_property": ["r²SCAN+rVV10 finite-difference Γ-point phonons with their ground state (10 atoms, 243 k-points): 1.9 min on 16 vCPUs (AMD EPYC).", "r²SCAN DFPT permittivity and Born charges with their ground state (10 atoms, 243 k-points, 400-point k-mesh for the field's response in a reduced basis): 2.5 min on 16 vCPUs (AMD EPYC).", "Together these used 70 vCPU-minutes."]}}